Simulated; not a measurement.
{"formula": "Li3Cd2RhO6", "space_group": "C2/m", "property": "electric field gradients and quadrupole couplings", "method": {"name": "r²SCAN", "program": "dft", "known_error": "In our tests on 74 crystals, none a known magnet or with a U, 83 quadrupole couplings lay typically 10% from the measured ones, but small ones can be far off, and in four salts with nearly degenerate d orbitals Fe's Mössbauer splittings were mostly 1.6 to 3 times too large."}, "notes": ["The gradients are for atoms at rest. Vzz is the tensor's principal value of largest size. A coupling is the size of eQVzz/h, for the isotope's tabulated quadrupole moment Q (Stone, IAEA, INDC(NDS)-0833, 2021). A site's number counts its element's sites in the structure's order.", "The gradients are those of the magnetic state, whose order, uneven filling of the orbitals or slight distortion can give a site a gradient or an asymmetry that the structure's symmetry forbids. Where it makes a site's atoms differ, the largest is given. An NQR line leaves out the hyperfine field of that order, which would split it.", "The remaining notes are on the crystal's structure and ground state.", "Without a U, r²SCAN can turn an insulating oxide or halide with moments into a metal.", "r²SCAN can give a metal moments that are too large, or that the real one lacks, and can choose the wrong order."], "caution": "Some of these results are doubtful; see the notes after them.", "structure": {"cell": {"a": 5.453, "b": 9.84, "c": 5.123, "beta": 109.02}, "sites": [["Li", "2a", 0, 0, 0], ["Li", "4g", 0, 0.3689, 0], ["Cd", "4h", 0, 0.1712, 0.5], ["Rh", "2d", 0, 0.5, 0.5], ["O", "4i", 0.273, 0, 0.7326], ["O", "8j", 0.2159, 0.359, 0.7417]], "relaxed_in": "r²SCAN", "starting_structure": "a calculated one from the Alexandria database"}, "values": {"sites": {"Li1": {"Vzz_1e21_V_per_m2": 0.16, "asymmetry": 0.37, "Vzz_axis": "at 79° to its shortest bond (to O)", "isotope": "7Li", "quadrupole_coupling_size_MHz": 0.154, "highest_NQR_line_MHz": 0.079}, "Li2": {"Vzz_1e21_V_per_m2": -0.16, "asymmetry": 0.41, "Vzz_axis": "towards a neighbouring O", "isotope": "7Li", "quadrupole_coupling_size_MHz": 0.155, "highest_NQR_line_MHz": 0.08}, "Cd": {"Vzz_1e21_V_per_m2": 4.86, "asymmetry": 0.28}, "Rh": {"Vzz_1e21_V_per_m2": 3.0, "asymmetry": 0.56}, "O1": {"Vzz_1e21_V_per_m2": 6.39, "asymmetry": 0.14, "isotope": "17O", "quadrupole_coupling_size_MHz": 3.96, "highest_NQR_line_MHz": 1.18}, "O2": {"Vzz_1e21_V_per_m2": 6.13, "asymmetry": 0.11, "isotope": "17O", "quadrupole_coupling_size_MHz": 3.79, "highest_NQR_line_MHz": 1.14}}}, "ground_state": {"method": "r²SCAN", "program": "dft", "energy_above_hull_meV_per_atom": 74, "magnetic_order": "antiferromagnetic", "kind_of_order_is_decided_in_this_method": false}, "notes_on_the_results": {"notes": ["At Cd, Rh, O1 and O2, a coarser mesh of k-points may change the gradient by up to a quarter, or by 0.04 × 10²¹ V/m² where it is small.", "The remaining notes are on the crystal's structure and ground state.", "The magnetic order is undecided, since the lowest states are too close to rank with confidence.", "The ground state leaves out spin–orbit coupling, which is strong on Rh, and can change or remove the moments, and with them the order and any gap."]}, "run_times": {"this_property": ["r²SCAN single point with electric field gradients, 2 runs (24 atoms, spin-polarised): 89 s (405 k-points) and 4.7 min (768 k-points) on 16 vCPUs (Intel Xeon)."]}}